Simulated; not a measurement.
{"formula": "MgNH", "space_group": "P6/m", "property": "refractive index and optical absorption", "method": {"name": "r²SCAN by independent particles, moved to HSE06's gap, without excitons, local fields, phonons or spin–orbit coupling", "program": "dft", "known_error": "In our tests on 54 crystals with direct gaps over 1.2 eV, it missed the refractive index measured below the gap by 3% on average, while Abbe numbers were about a quarter too high, and absorption near the edge was often only half the measured."}, "notes": ["The onsets share the error of HSE06's gap. In our tests on 150 semiconductors to which it gave 1 to 4 eV, HSE06 missed the measured gap by 0.3 eV on average, and was up to about 1 eV too narrow in ionic ones.", "The remaining notes are on the crystal's structure and ground state.", "A real form can lie above another if it is made at high pressure or temperature. DFT can also misrank two forms, as r²SCAN puts rutile above anatase, and hcp Co above bcc.", "The gap in r²SCAN is typically 20 to 30% too narrow, by our tests."], "caution": "The crystal's structure or ground state is in some doubt; see the notes after the results.", "structure": {"cell": {"a": 11.551, "c": 3.683}, "sites": [["Mg", "6j", 0.0709, 0.4269, 0], ["Mg", "6k", 0.1342, 0.7181, 0.5], ["N", "6j", 0.1376, 0.632, 0], ["N", "6k", 0.0756, 0.3459, 0.5], ["H", "6j", 0.2377, 0.6649, 0], ["H", "6k", 0.0571, 0.2493, 0.5]], "relaxed_in": "r²SCAN", "starting_structure": "a measured one from the Crystallography Open Database"}, "values": {"refractive_index_at_long_wavelengths": 1.71, "electronic_permittivity": 2.93, "refractive_index_at_589_nm": 1.75, "refractive_index_at_589_nm_by_polarisation": {"across c": 1.74, "along c": 1.77}, "birefringence_at_long_wavelengths": 0.013, "birefringence_at_589_nm": 0.026, "abbe_number": 24, "onset_of_direct_absorption_at_1_per_μm_eV": 3.58, "onset_above_band_gap_eV": 0.07, "onset_of_direct_absorption_at_10_per_μm_eV": 4.55, "direct_absorption_at_589_nm_per_μm": 0, "efficiency_of_an_ideal_solar_cell_0.5_μm_thick_by_direct_absorption_percent": 0.9}, "ground_state": {"method": "r²SCAN", "program": "dft", "energy_above_hull_meV_per_atom": 6, "magnetic_order": "none"}, "notes_on_the_results": {"notes": ["Every transition is moved up by 0.76 eV, which makes the least direct gap 3.54 eV, as in HSE06. The band gap in HSE06 is 3.51 eV, and without phonons nothing is absorbed between the two.", "The transition across r²SCAN's least direct gap, at Γ, is allowed: its Kane energy 2|p|²/m is 1.88 eV, as a mean over polarisations (0.00 across c and 5.6 along c).", "Some polarisation reaches 1 per μm at 3.54 eV, and at 3.97 eV all of them do, a spread of 0.42 eV. By axis, it is first reached at 3.97 eV across c and 3.54 eV along c.", "Up to 11 eV, the mean ε₂, smoothed, has peaks of 2.9 at 8.4 eV and 3.3 at 9.6 eV.", "The remaining notes are on the crystal's structure and ground state.", "The crystal lies 6 meV per atom above another structure of this formula, one from our own calculations in space group Pnma."]}, "run_times": {"this_property": ["HSE06 single point with band energies (36 atoms, 24 k-points, bands at 4 k-points): 38 s on 16 vCPUs (AMD EPYC).", "r²SCAN single point with independent-particle optics (36 atoms, 72 k-points, 97 empty bands): 20 min on 4 vCPUs (AMD EPYC).", "r²SCAN single point with independent-particle optics (36 atoms, 72 k-points, 1 k-point for the optics, 54 empty bands): 11 s on 16 vCPUs (AMD EPYC).", "Together these used 92 vCPU-minutes."]}}